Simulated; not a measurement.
{"formula": "In3ZrF7", "space_group": "P1", "property": "effective masses", "method": {"name": "r²SCAN+rVV10 without spin–orbit coupling or phonons, as the bare bands' conductivity masses, averaged over each edge's carriers at 300 K", "program": "The DFT code and BoltzTraP2 26.3.1", "known_error": "In our tests against HSE06 with spin–orbit coupling, r²SCAN's mean masses were 8% off for the electrons of 12 semiconductors and 13% off for the holes of nine, which were mostly too light."}, "notes": ["A carrier's mass is the harmonic mean over directions.", "The distance to the next band is the least at one k-point, among the states within 0.1 eV of the edge.", "Spin–orbit coupling on its heavy atoms can change the masses markedly.", "Coordinates of k are in the reciprocal axes of the conventional cell.", "The remaining notes are on the crystal's structure and ground state.", "The gap of a halide in r²SCAN+rVV10 is typically 25 to 35% too narrow, by our tests."], "caution": "The crystal's structure or ground state is in some doubt; see the notes after the results.", "values": {"electron_mass_mₑ": 0.67, "electron_masses_by_direction_mₑ": {"at 25° from [110]": 0.47, "at 17° from [1−10]": 0.8, "at 17° from the normal to the ab plane": 0.92}, "electron_mass_within_layers_mₑ": 0.66, "electron_density_of_states_mass_mₑ": 1.1, "effective_density_of_conduction_states_at_300_K_per_cm3": 2.8e+19, "conduction_bottom_at": "near k = (−0.27, 0.28, 0.44)", "distance_to_the_next_conduction_band_eV": 0.61, "hole_mass_mₑ": 1.2, "hole_masses_by_direction_mₑ": {"at 23° from the normal to the ab plane": 0.67, "at 20° from a": 1.6, "at 10° from b": 2.6}, "hole_mass_within_layers_mₑ": 1.1, "hole_density_of_states_mass_mₑ": 1.3, "effective_density_of_valence_states_at_300_K_per_cm3": 3.9e+19, "valence_top_at": "Γ", "distance_to_the_next_valence_band_eV": 0.77}, "structure": {"cell": {"a": 5.223, "b": 6.39, "c": 6.407, "alpha": 105.53, "beta": 108.59, "gamma": 93.67}, "sites": [["In", "1a", 0, 0, 0], ["In", "1a", 0.2356, 0.77, 0.447], ["In", "1a", 0.7243, 0.1811, 0.4178], ["Zr", "1a", 0.4773, 0.4727, 0.8978], ["F", "1a", 0.1809, 0.3808, 0.5752], ["F", "1a", 0.201, 0.3627, 0.0189], ["F", "1a", 0.3697, 0.7727, -0.0757], ["F", "1a", 0.5876, 0.1721, 0.822], ["F", "1a", 0.7428, 0.5587, 0.7539], ["F", "1a", 0.7596, 0.5726, 0.2164], ["F", "1a", 0.9773, 0.972, 0.6392]], "relaxed_in": "r²SCAN+rVV10", "starting_structure": "a calculated one from the Alexandria database"}, "ground_state": {"method": "r²SCAN+rVV10", "program": "dft", "energy_above_hull_meV_per_atom": 60, "magnetic_order": "none"}, "notes_on_the_results": {"notes": ["The remaining notes are on the crystal's structure and ground state.", "The crystal's relaxation moved far from the starting structure."]}, "run_times": {"this_property": ["r²SCAN+rVV10 single point with band energies, 5 runs (11 atoms, 60 k-points): from 12 s (bands at 255 k-points) to 16 s (bands at 292 k-points) on 16 vCPUs (AMD EPYC), summing to 72 s.", "r²SCAN+rVV10 single point with band energies (11 atoms, 60 k-points, bands at 1 k-point): 19 s on 4 vCPUs (AMD EPYC).", "BoltzTraP2, band interpolation and Boltzmann transport (11 atoms, 2 bands, 653 irreducible k-points): 9 s on 4 vCPUs (Intel Xeon).", "Together these used 21 vCPU-minutes."]}}